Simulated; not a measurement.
{"formula": "Sr2MnZrS5", "space_group": "Cmc2_1", "property": "surface energy and band edges", "of": {"face": "(0 2 1)", "terminations": ["S, with S at 0.82 Å and 2 Sr at 1.10 Å beneath it as cut", "2 S, with Sr at 0.70 Å beneath it as cut"]}, "method": {"name": "r²SCAN on a slab", "program": "dft"}, "notes": ["The cut breaks 15.1 Sr–S (2.94 to 3.20 Å) bonds per nm², for the two new faces together.", "The slab's two sides differ, so its energy and stress are their means, and any pair of numbers is in the order of the terminations.", "The slab is bare and stoichiometric. A learned potential (PET-OMat) chose its cut.", "The remaining notes are on the crystal's structure and ground state.", "r²SCAN can choose the wrong magnetic order, or give one to a crystal that really has none."], "caution": "Some of these results are doubtful; see the notes after them.", "values": {"mean_surface_energy_J_per_m2": null, "ionisation_energy_eV": null, "electron_affinity_eV": null}, "structure": {"cell": {"a": 3.927, "b": 17.093, "c": 12.513}, "sites": [["Sr", "4a", 0, 0.102, 0], ["Sr", "4a", 0, 0.127, 0.3634], ["Mn", "4a", 0, 0.4418, 0.2301], ["Zr", "4a", 0, 0.2127, 0.6528], ["S", "4a", 0, 0.062, 0.6238], ["S", "4a", 0, 0.2803, 0.014], ["S", "4a", 0, 0.3033, 0.2914], ["S", "4a", 0, 0.3581, 0.6743], ["S", "4a", 0, 0.501, 0.3972]], "relaxed_in": "r²SCAN", "starting_structure": "a calculated one from the Alexandria database", "slab": {"atoms": 108, "thickness_A": 21.2, "surface_cell": {"a": 7.86, "b": 15.28, "gamma": 82.6}}}, "ground_state": {"method": "r²SCAN", "program": "dft", "energy_above_hull_meV_per_atom": 19, "magnetic_order": "antiferromagnetic"}, "notes_on_the_results": {"notes": ["As cut, the slab has an electric field inside, from a polar cut or from charge that passes between its sides, and it wasn't relaxed. Another termination of this face needn't have one. Such a field tilts a slab's levels, and makes its energy depend on its thickness. So its figures are unreliable, and none is given as a value.", "The remaining notes are on the crystal's structure and ground state.", "Without a U, the gap in r²SCAN of a compound with moments on an open d shell can be several times too narrow."], "on_the_method": {"known_error": "None applies, since it gives no value."}}, "run_times": {"this_property": ["The learned potential PET-OMat, first guess at the structure, which DFT may not use (36 atoms): 10 s on 4 vCPUs (AMD EPYC).", "The learned potential PET-OMat, screening and relaxations of candidate slabs, 7 runs: from 11 s (at most 96 atoms) to 4.6 min (at most 200 atoms, 7 faces) on 16 vCPUs, summing to 16 min.", "r²SCAN relaxation in a fixed cell, 6 runs (spin-polarised, cell with vacuum): from 59 s (72 atoms, 6 k-points, 5 steps) to 11 min (108 atoms, 6 k-points, 6 steps) on 16 vCPUs, summing to 23 min.", "r²SCAN single point, 23 runs (spin-polarised): from 17 s (36 atoms, 18 k-points) to 9.7 min (72 atoms, 49 k-points, cell with vacuum) on 16 vCPUs, summing to 64 min.", "r²SCAN single point, 4 runs (spin-polarised, cell with vacuum): from 7.2 min (108 atoms, 28 k-points) to 24 min (144 atoms, 21 k-points) on 32 vCPUs (Intel Xeon), summing to 54 min.", "r²SCAN single point with band energies, 4 runs (spin-polarised): from 12 s (36 atoms, 8 k-points, bands at 1 k-point) to 8.6 min (108 atoms, 9 k-points, bands at 14 k-points, cell with vacuum) on 16 vCPUs (AMD EPYC), summing to 22 min.", "HSE06 single point (36 atoms, 8 k-points, spin-polarised): 68 s on 32 vCPUs (Intel Xeon).", "HSE06 single point, 2 runs (72 atoms, spin-polarised, cell with vacuum): 11 min (6 k-points) and 16 min (4 k-points) on 16 vCPUs.", "Together these used 70 vCPU-hours.", "These runs were for 9 cuts of its faces together."]}}